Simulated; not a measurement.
{"formula": "Pr(HPO3)(H2PO2)·2H2O", "space_group": "P2_12_12_1", "property": "band gap", "method": {"name": "HSE06, without phonons or spin–orbit coupling", "program": "our DFT code"}, "notes": ["Real 4f levels can lie within the gap, and absorb light below it.", "Coordinates of k are in the reciprocal axes of the conventional cell.", "The remaining notes are on the crystal's structure and ground state.", "Pr is calculated as trivalent, with its 4f electrons held in the core, so their moment and levels are left out. Its PAW file is pslibrary's, regenerated with an added f projector that was set by agreement with VASP.", "Pr's filled 4f level can really lie above the anions' bands, and narrow the gap greatly. Pr₂O₃'s measured optical gap is 3.9 eV (quoted by Boust et al., arXiv:2110.00400), while in our test HSE06 gave 5.3 with Pr's 4f shell frozen."], "values": {"band_gap_eV": 7.15, "gap_type": "indirect", "valence_top_at": "zone-boundary point k = (0.5, 0, 0)", "conduction_bottom_at": "zone-boundary point k = (0, 0.5, 0)", "least_direct_gap_eV": 7.35, "least_direct_gap_at": "zone-boundary point k = (0, 0.5, 0)"}, "structure": {"cell": {"a": 6.6, "b": 7.153, "c": 16}, "sites": [["Pr", "4a", 0.1518, 0.16, 0.2285], ["H", "4a", -0.0198, 0.3476, 0.481], ["H", "4a", 0.0528, 0.7611, 0.5847], ["H", "4a", 0.142, 0.3018, 0.6163], ["H", "4a", 0.1994, 0.5576, 0.9876], ["H", "4a", 0.2103, 0.0059, 0.9113], ["H", "4a", 0.2365, 0.8485, 0.5351], ["H", "4a", 0.2354, 0.7801, 0.4042], ["P", "4a", 0.1452, 0.3997, 0.43], ["P", "4a", 0.1952, 0.3414, 0.6995], ["O", "4a", -0.0046, 0.8737, 0.7514], ["O", "4a", 0.0914, 0.5775, 0.3837], ["O", "4a", 0.1586, 0.4914, 0.1985], ["O", "4a", 0.1765, 0.8246, 0.2304], ["O", "4a", 0.1746, 0.13, 0.9321], ["O", "4a", 0.1727, 0.8406, 0.5904], ["O", "4a", 0.2069, 0.2316, 0.3785]], "relaxed_in": "r²SCAN+rVV10", "starting_structure": "a measured one from the Crystallography Open Database"}, "ground_state": {"method": "r²SCAN+rVV10", "program": "our DFT code", "energy_above_hull_meV_per_atom": 43, "band_gap_eV": 5.96, "magnetic_order_without_4f_moments": "none"}, "notes_on_the_results": {"on_the_method": {"known_error": "In our tests on 19 crystals other than halides to which it gave over 6 eV, HSE06 missed the measured gap, mostly an edge of absorption, by 0.65 eV on average, and was usually too narrow."}}, "run_times": {"this_property": ["Our DFT code, HSE06 single point with band energies (68 atoms, 8 k-points, bands at 4 k-points): 3.5 min on 32 vCPUs (AMD EPYC)."]}}